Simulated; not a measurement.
{"formula": "C18H20", "space_group": "P-1", "property": "relaxed structure and formation energy", "method": {"name": "r²SCAN+rVV10", "program": "dft", "known_error": "On molecular and organic crystals with hydrogen in our tests, none with a Hubbard U, it put 14 formation energies 0.1 eV per atom below their measured enthalpies, and made volumes 5% too small, on average. Its competing phases and elements may have used any of our builds. Put on one zero, their energies agreed within 0.13 meV per atom in nine of ten, but about one magnetic run in fifty ended in another state."}, "notes": ["The hull is built from a list of measured and predicted phases of these elements, in the same method. Most of those were relaxed by a learned potential and then loosely by DFT, which in a few left the potential's cell as it was.", "The formation energy leaves out zero-point energy, which matters with so much hydrogen.", "The cohesive energy is relative to free atoms, and not to free molecules.", "An organic compound can lie far above the hull and still keep, since its bonds change only over high barriers.", "The groups are judged by their atoms' distances, and leave out bonds to metals.", "A label such as C1 counts that element's sites, in the structure's order.", "The formation energy is relative to graphite and H₂ molecules.", "Our list of phases has no other structure of this formula, so none was compared.", "In a crystal of molecules, the gap in r²SCAN+rVV10 was typically 35 to 45% narrower than by G₀W₀ in our tests."], "structure": {"cell": {"a": 7.933, "b": 8.192, "c": 10.919, "alpha": 68.83, "beta": 78.11, "gamma": 80.52}, "sites": [["C", "2i", 0.0122, 0.2739, 0.1173], ["C", "2i", 0.0174, 0.6645, 0.3423], ["C", "2i", 0.0402, 0.9749, 0.2565], ["C", "2i", 0.0965, 0.1989, 0.3463], ["C", "2i", 0.1152, 0.9968, 0.792], ["C", "2i", 0.1063, 0.8059, 0.3253], ["C", "2i", 0.1191, 0.1447, 0.2229], ["C", "2i", 0.1366, 0.3083, 0.7078], ["C", "2i", 0.1636, 0.8026, 0.8612], ["C", "2i", 0.2044, 0.1383, 0.7746], ["C", "2i", 0.2201, 0.7702, 0.9948], ["C", "2i", 0.3044, 0.7236, 0.7739], ["C", "2i", 0.3118, 0.1299, 0.1664], ["C", "2i", 0.3583, 0.8158, 0.6397], ["C", "2i", 0.3807, 0.5519, 0.8274], ["C", "2i", 0.4429, 0.4313, 0.3842], ["C", "2i", 0.4825, 0.7392, 0.5612], ["C", "2i", 0.5061, 0.4754, 0.7496], ["H", "2i", 0.006, 0.5928, 0.8789], ["H", "2i", 0.0397, 0.7759, 0.6151], ["H", "2i", 0.0806, 0.2794, 0.0181], ["H", "2i", 0.0689, 0.5318, 0.3936], ["H", "2i", 0.1241, 0.8362, 0.053], ["H", "2i", 0.1603, 0.3177, 0.3215], ["H", "2i", 0.1556, 0.0956, 0.4258], ["H", "2i", 0.2035, 0.4199, 0.6954], ["H", "2i", 0.2265, 0.7841, 0.3645], ["H", "2i", 0.2328, 0.6304, 0.0536], ["H", "2i", 0.3247, 0.1176, 0.8134], ["H", "2i", 0.302, 0.9493, 0.5956], ["H", "2i", 0.334, 0.0877, 0.0796], ["H", "2i", 0.345, 0.8201, 0.9799], ["H", "2i", 0.3415, 0.4758, 0.931], ["H", "2i", 0.3638, 0.2565, 0.1375], ["H", "2i", 0.3858, 0.0358, 0.241], ["H", "2i", 0.3466, 0.4902, 0.446], ["H", "2i", 0.4358, 0.6575, 0.2062], ["H", "2i", 0.4778, 0.1868, 0.543]], "relaxed_in": "r²SCAN+rVV10", "before_relaxation": {"source": "a measured one from the Crystallography Open Database", "space_group": "P-1", "cell": {"a": 8.192, "b": 8.426, "c": 11.113, "alpha": 69.3, "beta": 79.44, "gamma": 80.37}, "sites": [["C", "2i", 0.0091, 0.2673, 0.1198], ["C", "2i", 0.0266, 0.6786, 0.3421], ["C", "2i", 0.0446, 0.9786, 0.2555], ["C", "2i", 0.0994, 0.1997, 0.3414], ["C", "2i", 0.108, 0.9958, 0.7887], ["C", "2i", 0.1116, 0.8158, 0.3218], ["C", "2i", 0.1186, 0.1454, 0.221], ["C", "2i", 0.1246, 0.2966, 0.7029], ["C", "2i", 0.1598, 0.8078, 0.8572], ["C", "2i", 0.1931, 0.1345, 0.7678], ["C", "2i", 0.2204, 0.7796, 0.987], ["C", "2i", 0.2952, 0.7296, 0.7726], ["C", "2i", 0.3028, 0.1333, 0.163], ["C", "2i", 0.3498, 0.8179, 0.6443], ["C", "2i", 0.367, 0.5625, 0.8233], ["C", "2i", 0.4609, 0.4221, 0.3779], ["C", "2i", 0.4697, 0.7425, 0.5699], ["C", "2i", 0.4874, 0.4879, 0.7496], ["H", "2i", 0.0108, 0.6205, 0.8711], ["H", "2i", 0.0168, 0.7872, 0.6251], ["H", "2i", 0.065, 0.2782, 0.0329], ["H", "2i", 0.0716, 0.5687, 0.3863], ["H", "2i", 0.1383, 0.8346, 0.0374], ["H", "2i", 0.1446, 0.3062, 0.318], ["H", "2i", 0.1585, 0.1139, 0.4065], ["H", "2i", 0.1808, 0.3899, 0.6893], ["H", "2i", 0.2136, 0.7989, 0.3526], ["H", "2i", 0.2365, 0.6595, 0.034], ["H", "2i", 0.2957, 0.1181, 0.7975], ["H", "2i", 0.3049, 0.9303, 0.6072], ["H", "2i", 0.3146, 0.098, 0.0883], ["H", "2i", 0.3241, 0.8272, 0.9707], ["H", "2i", 0.333, 0.4994, 0.9092], ["H", "2i", 0.3426, 0.2429, 0.1377], ["H", "2i", 0.3669, 0.0513, 0.2266], ["H", "2i", 0.3799, 0.4724, 0.4279], ["H", "2i", 0.4661, 0.624, 0.2137], ["H", "2i", 0.4966, 0.1957, 0.5164]]}}, "values": {"formation_energy_eV_per_atom": -0.062, "energy_above_hull_meV_per_atom": 107, "cohesive_energy_eV_per_atom": 4.94, "band_gap_eV": 4.28, "gap_is_direct": false, "least_direct_gap_eV": 4.37, "density_g_per_cm3": 1.22, "volume_Å3_per_atom": 8.48, "magnetic_order": "none", "covalent_groups_of_non_metals_per_formula_unit": {"C18H20": 1}, "dimensions_of_bonding": 0, "is_polar": false, "nearest_neighbours_Å": {"C–H": 1.08, "C–C": 1.39}, "neighbours": {"C1": "2 H at 1.09 and 1.10 Å (108° apart) and 2 C at 1.55 and 1.56 Å (C–C–C 108°)", "C2, C6, C8, C10, C14, C15, C16, C17 and C18": "1 H at 1.08 to 1.09 Å and 2 C at 1.39 to 1.40 Å (C–C–C 119 to 121°)", "C3, C5 and C12": "3 C at 1.39 to 1.53 Å", "C4, C11 and C13": "3 H at 1.09 Å and 1 C at 1.53 Å", "C7 and C9": "4 C at 1.51 to 1.56 Å", "H1, H2, H3, H4, H5, H6, H7, H8, H9, H10, H11, H12, H13, H14, H15, H16, H17, H18, H19 and H20": "1 C at 1.08 to 1.10 Å"}, "lowest_mixture_of_other_formulas": [{"formula": "CH4", "space_group": "I-43m", "share_of_atoms": 0.658, "formation_energy_eV_per_atom": -0.258, "structure_is_from": "the Materials Project"}, {"formula": "C", "share_of_atoms": 0.342}], "energy_above_that_mixture_meV_per_atom": 107}, "measured": ["Measured at 291 K: a = 8.192 Å, b = 8.426 Å, c = 11.113 Å, α = 69.30°, β = 79.44° and γ = 80.37° (Men et al., Acta Crystallographica E, 2008; COD 2218118). The relaxed volume is 8.1% smaller. In the measured cell, the relaxed fractional coordinates put every atom but H within 0.18 Å of its measured place, and every H within 0.37 Å. A measured place of H is often rough, above all where it was found with X-rays, which hardly see H and put it too near the atom that it is bonded to.", "Measured: volume 9.22 Å³/atom (291 K, diffraction)."], "notes_on_the_results": {"notes": ["DFT reaches this structure both by itself and after a learned potential has taken the relaxation's first steps. No distortion of lower symmetry was looked for, except any that an order of spins or orbitals brings, so the crystal may be unstable against one.", "Its volume ends 8% smaller than in the measured structure from which it began. The calculation leaves out thermal and zero-point expansion.", "The strongest bonds, judged by their lengths, form separate C₁₈H₂₀ groups, and the shortest contact between those is H–H at 2.14 Å. Between atoms other than H it is C–C at 3.44 Å.", "No moments survive from a start with parallel spins.", "The band gap is indirect, from the zone-boundary point k = (0, 0, 0.5) to the zone-boundary point k = (0.5, 0, 0.5). The least direct gap lies at a point near k = (−0.34, 0.12, 0.47). Here k is in the reciprocal axes of the conventional cell."]}, "run_times": {"relaxation_and_ground_state": ["The learned potential PET-MAD, first guess at the structure, which DFT may not use (76 atoms): 63 s on 4 vCPUs (AMD EPYC).", "r²SCAN+rVV10 single point, 2 runs (76 atoms, 18 k-points, spin-polarised): 24 to 26 s each on 16 vCPUs (Intel Xeon).", "r²SCAN+rVV10 relaxation, 3 runs (76 atoms): from 25 s (12 k-points, 11 steps) to 40 s (72 k-points, 2 steps) on 16 vCPUs (Intel Xeon), summing to 1.7 min.", "r²SCAN+rVV10 single point with band energies, 2 runs (76 atoms, 18 k-points): 12 s (bands at 29 k-points) and 65 s (bands at 78 k-points) on 16 vCPUs (Intel Xeon).", "Together these used 65 vCPU-minutes."]}}